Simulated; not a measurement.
{"formula": "Li3As", "space_group": "P6_3/mmc", "property": "Bader charges", "method": {"name": "r²SCAN, with Bader's analysis of the density", "program": "our DFT code", "known_error": "In our tests on over 100 crystals, our DFT code's and VASP's mean charges of an element differed by 0.01 e in the median, and by about 0.3 e at most, in perchlorates, where our DFT code's match a calculation with all the electrons."}, "notes": ["A Bader charge is not an oxidation state: in a salt it's usually smaller, and in an alloy it also counts how the atoms share the space.", "Our own script averages the atoms' charges, and gives any maximum of the density on a bond between two like atoms of a non-metal or metalloid to those atoms."], "caution": "The crystal's structure or ground state is in some doubt; see the notes after the results.", "structure": {"cell": {"a": 4.353, "c": 7.772}, "sites": [["Li", "2b", 0, 0, 0.25], ["Li", "4f", "1/3", "2/3", 0.5848], ["As", "2c", "1/3", "2/3", 0.25]], "relaxed_in": "r²SCAN", "starting_structure": "a measured one from the Crystallography Open Database"}, "values": {"mean_charges_e": {"Li": 0.86, "As": -2.57}, "mean_basin_volumes_Å3": {"Li": 3.9, "As": 52.2}}, "ground_state": {"method": "r²SCAN", "program": "our DFT code", "energy_above_hull_meV_per_atom": 0, "magnetic_order": "none"}, "notes_on_the_results": {"notes": ["The remaining notes are on the crystal's structure and ground state.", "Learned potentials relaxed some other structures of this formula and put them higher, and DFT didn't calculate them, so one may still be lower.", "At its size, the gap in r²SCAN is typically 20 to 40% too narrow, by our tests, and can be under half the real one."]}, "run_times": {"this_property": ["Our DFT code, r²SCAN single point with Bader charges (8 atoms, 405 k-points): 5 s on 4 vCPUs (AMD EPYC)."]}}